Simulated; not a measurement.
{"formula": "AcRhSiN", "space_group": "P4/nmm", "property": "relaxed structure and formation energy", "method": {"name": "r²SCAN", "program": "dft", "known_error": "On compounds other than oxides and halides in our tests, it missed measured formation enthalpies by 0.06 eV per atom and volumes by 1.6% on average."}, "notes": ["A learned potential took the relaxation's first steps, and DFT finished it. No distortion of lower symmetry was looked for, except any that an order of spins or orbitals brings, so the crystal may be unstable against one.", "The values with spin–orbit coupling rest on a further run, with no atom moved. All the others leave it out.", "The hull is built from a list of measured and predicted phases of these elements, in the same method. Most of those were relaxed by a learned potential and then loosely by DFT, which in a few left the potential's cell as it was.", "In our tests the cohesive energies of 22 transition metals missed by 0.4 eV per atom on average, and a compound carries its elements' errors in proportion.", "The states at the Fermi level are averaged over about 0.1 eV.", "The formation energy is relative to fcc Ac, fcc Rh, diamond Si and N₂ molecules.", "Our list of phases has no other structure of this formula, so none was compared.", "Actinium has no stable isotope, so this crystal is radioactive."], "values": {"formation_energy_eV_per_atom": -1.345, "energy_above_hull_meV_per_atom": 0, "cohesive_energy_eV_per_atom": 5.95, "band_gap_eV": 0.0, "states_at_fermi_level_per_eV_per_atom": 0.28, "unenhanced_sommerfeld_coefficient_mJ_per_K2_per_mol_of_atoms": 0.66, "density_g_per_cm3": 8.89, "volume_Å3_per_atom": 17.37, "magnetic_order": "none", "formation_energy_with_spin_orbit_eV_per_atom": -1.341, "band_gap_with_spin_orbit_eV": 0.0, "states_at_fermi_level_with_spin_orbit_per_eV_per_atom": 0.28, "dimensions_of_bonding": 3, "is_polar": false, "nearest_neighbours_Å": {"Si–N": 1.77, "Rh–Si": 2.38, "Ac–N": 2.59}, "neighbours": {"Ac": "5 N (1 at 2.59 and 4 at 2.88 Å), 4 Si at 3.28 Å, 4 Rh at 3.48 Å and 8 Ac (4 at 3.99 and 4 at 4.06 Å) [1 more Si at 4.06 Å]", "Rh": "4 Si at 2.38 Å, 4 Rh at 2.87 Å and 4 Ac at 3.48 Å", "Si": "1 N at 1.77 Å, 4 Rh at 2.38 Å and 4 Ac at 3.28 Å", "N": "1 Si at 1.77 Å and 5 Ac (1 at 2.59 and 4 at 2.88 Å) [NSiAc₅ octahedron, uneven bonds, angles 86 to 94°]"}, "shortest_distances_of_other_pairs_Å": {"Si–Si": 3.79}, "lowest_mixture_of_other_formulas": [{"formula": "Ac5Si3N9", "space_group": "Cmce", "share_of_atoms": 0.472, "formation_energy_eV_per_atom": -1.501, "structure_is_by_analogy": true}, {"formula": "AcRh3Si2", "space_group": "Imma", "share_of_atoms": 0.333, "formation_energy_eV_per_atom": -1.065, "structure_is_by_analogy": true}, {"formula": "AcRh2Si", "space_group": "Cmcm", "share_of_atoms": 0.111, "formation_energy_eV_per_atom": -1.005, "structure_is_by_analogy": true}, {"formula": "AcRhSi", "space_group": "P2_13", "share_of_atoms": 0.083, "formation_energy_eV_per_atom": -1.023, "structure_is_by_analogy": true}], "energy_above_that_mixture_meV_per_atom": -84}, "structure": {"origin_choice": 2, "cell": {"a": 4.064, "c": 8.417}, "sites": [["Ac", "2c", 0.25, 0.25, 0.3353], ["Rh", "2a", 0.75, 0.25, 0], ["Si", "2c", 0.25, 0.25, 0.8531], ["N", "2c", 0.25, 0.25, 0.6433]], "relaxed_in": "r²SCAN", "before_relaxation": {"source": "a calculated one from the Alexandria database", "space_group": "P4/nmm", "origin_choice": 2, "cell": {"a": 4.094, "c": 8.416}, "sites": [["Ac", "2c", 0.25, 0.25, 0.3355], ["Rh", "2a", 0.75, 0.25, 0], ["Si", "2c", 0.25, 0.25, 0.8516], ["N", "2c", 0.25, 0.25, 0.6409]]}}, "notes_on_the_results": {"notes": ["Through its 5 N, Ac shares edges with 8 Ac, and corners with 4 Ac (Ac–N–Ac 173°). That count leaves out Rh and Si.", "The relaxed crystal is itself among the listed phases, one from Alexandria.", "No lower state came from starting with parallel or opposed spins."]}, "run_times": {"relaxation_and_ground_state": ["The learned potential PET-MAD, first guess at the structure, which DFT may not use (8 atoms): 12 s on 4 vCPUs (AMD EPYC).", "r²SCAN single point, 10 runs: from 10 s (8 atoms, 216 k-points, light settings) to 67 s (8 atoms, 216 k-points, spin-polarised, light settings) on 4 vCPUs, summing to 5.1 min.", "r²SCAN single point, 2 runs (16 atoms, spin-polarised, light settings): 27 s (108 k-points) and 32 s (147 k-points) on 16 vCPUs (Intel Xeon).", "r²SCAN relaxation (8 atoms, 294 k-points, 9 steps): 59 s on 4 vCPUs (AMD EPYC).", "r²SCAN single point with band energies (8 atoms, 294 k-points, bands at 160 k-points): 33 s on 4 vCPUs (Intel Xeon).", "r²SCAN single point with density of states (8 atoms, 128 k-points, 1,024-point k-mesh for the density of states): 17 s on 4 vCPUs (Intel Xeon).", "r²SCAN+SOC single point with density of states (8 atoms, 128 k-points, 1,024-point k-mesh for the density of states): 87 s on 16 vCPUs (Intel Xeon).", "Together these used 67 vCPU-minutes."]}}